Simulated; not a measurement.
{"formula": "Mn4Al11", "space_group": "P-1", "property": "dilute substitutional solute", "of": {"solute": "Y"}, "method": {"name": "r²SCAN supercell, relaxed in a fixed cell and corrected for its strain", "program": "dft", "known_error": "In pure non-magnetic metals, plain r²SCAN missed 22 measured heats of solution by 0.13 eV on average and up to 0.5, 32 changes of volume by 0.6 Å³ and up to 3.8, with transition metals' the worst, and 18 bindings with a vacancy by 0.07 eV and up to 0.2, and all three heats at saturation were 0.3 to 0.7 eV too high; no compound was checked; no magnet was checked in this functional."}, "notes": ["An element's sites are numbered in the order in which the structure lists them.", "The remaining notes are on the crystal's structure and ground state.", "r²SCAN can give a metal moments that are too large, or that the real one lacks, and can choose the wrong order."], "values": {"heat_of_solution_from_its_element_eV": null, "heat_of_solution_at_saturation_eV": null, "change_of_volume_Å3_per_solute_atom": null}, "structure": {"cell": {"a": 5.006, "b": 5.099, "c": 8.804, "alpha": 74.72, "beta": 87.98, "gamma": 79.9}, "sites": [["Mn", "2i", 0.3235, 0.8635, 0.5969], ["Mn", "2i", 0.3373, 0.6107, 0.1287], ["Al", "1a", 0, 0, 0], ["Al", "2i", 0.0659, 0.8441, 0.318], ["Al", "2i", 0.154, 0.5411, 0.8735], ["Al", "2i", 0.1602, 0.3003, 0.3778], ["Al", "2i", 0.4142, 0.3419, 0.6313], ["Al", "2i", 0.4763, 0.1054, 0.1274]], "relaxed_in": "r²SCAN", "starting_structure": "a measured one from the Crystallography Open Database"}, "ground_state": {"method": "r²SCAN", "program": "dft", "energy_above_hull_meV_per_atom": 9, "magnetic_order": "ferrimagnetic"}, "notes_on_the_results": {"notes": ["One atom of Y took the place of one of Al or Mn in a ferrimagnetic supercell of 60 atoms that repeats every 10.2 Å, and the atoms were relaxed in the fixed cell. Each of eight unlike sites was calculated.", "With the Y on Mn1, a check fails. One Al lies 6.3 Å away, about as far as the supercell reaches, yet its bond to one Al, which is 4.1 Å from the defect, goes from 2.95 to 3.28 Å. So the distortion may be that of the defect and its copies together, and a lone one's may differ. So the numbers below are only as calculated, and none counts as a value.", "Its heat of solution on Al6 is 0.96 eV, counted from hcp Y (space group P6_3/mmc, ferromagnetic in r²SCAN, unlike the real metal; the moments lower that metal by about 40 meV per Y atom). That is for the growth of the host that favours the solute most, with a chemical potential, counted from the element at 0 K, of −0.10 eV for Al, in equilibrium with solid Mn₃Al₅ from Alexandria and solid Mn₃Al₁₀ from the Materials Project. The heat would be 1.01 eV on Al1, 1.10 eV on Al3, 1.38 eV on Al4, 1.45 eV on Al2, 1.50 eV on Mn1, 1.70 eV on Al5 and 2.33 eV on Mn2, in the growth that favours each. At saturation the heat on Al6 is 2.61 eV, with chemical potentials, counted from the elements at 0 K, of −1.64 eV for Y and −0.10 eV for Al, in equilibrium with solid Mn₃Al₁₀ from the Materials Project and solid YMn₃Al₉ (structure by analogy). That heat depends on how stable solid YMn₃Al₉ really is, for which only a predicted structure was used. The higher the heat at saturation, the less dissolves.", "With the Y on Al6, relaxing moves the nearest atoms: 4 Mn by 0.08 to 0.19 Å outwards; 8 Al by 0.04 to 0.18 Å outwards. The Y ends 0.11 Å off the site, and as nearest neighbours has 4 Mn at 2.63 to 2.84 Å and 8 Al at 2.82 to 3.04 Å. By the cell's stress and the host's bulk modulus, each atom of Y would swell the crystal by 20.1 Å³, or 141% of a mean atom's volume. For the fixed cell's strain, 0.09 eV has been taken off its energy there. For a large misfit, larger cells changed the heats by up to 0.2 eV in our three tests, and may change them by more. The Y has next to no moment. It changes the crystal's net moment by +0.63 μB.", "On Al1 the Y would change the volume by +22.4 Å³, and has 2 Mn at 2.60 to 2.66 Å and 10 Al at 2.84 to 3.15 Å. On Al3 it would change the volume by +21.4 Å³, and has 4 Mn at 2.62 to 2.89 Å and 8 Al at 2.76 to 3.11 Å. On Al4 it would change the volume by +23.1 Å³, and has 4 Mn at 2.72 to 2.84 Å and 9 Al at 2.74 to 3.24 Å. On Al2 it would change the volume by +24.1 Å³, and has 3 Mn at 2.60 to 3.02 Å and 8 Al at 2.81 to 3.11 Å.", "With the Y on Mn2, a check fails. One Al lies 6.5 Å away, about as far as the supercell reaches, yet its bond to one Al, which is 4.1 Å from the defect, goes from 2.83 to 3.18 Å. So the distortion may be that of the defect and its copies together, and a lone one's may differ. It changes the moments of atoms over 5.0 Å away by up to 0.7 μB, so the supercell has left the crystal's magnetic state. That bears only on a much dearer site's figure.", "No site between the atoms was calculated. Each cell was relaxed again after the Y had been pushed 0.3 Å off its place, so that no symmetry could hold it. That lowered the cell's energy by 0.04 eV for the lone Y on Al1, and the results above are for that form. A lower form may still have been missed. Zero-point motion and the entropy of vibrations are left out."]}, "run_times": {"this_property": ["Choice of a supercell: 2 s on 16 vCPUs (AMD EPYC).", "r²SCAN single point (15 atoms, 720 k-points, spin-polarised): 2.0 min on 16 vCPUs (Intel Xeon Platinum 8488C).", "r²SCAN single point, 11 runs (spin-polarised): from 63 s (15 atoms, 720 k-points) to 6.5 min (60 atoms, 180 k-points) on 16 vCPUs (AMD EPYC), summing to 51 min.", "r²SCAN relaxation in a fixed cell, 25 runs (60 atoms, 3×3×3 k-mesh, spin-polarised): from 54 s (5 steps) to 2.6 min (7 steps) on 16 vCPUs (AMD EPYC), summing to 46 min.", "Together these used 26 vCPU-hours.", "Its runs, timed or not, include those on the perfect crystal, but not any shared ones behind its elements' energies and its competing phases."]}}